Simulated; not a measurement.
{"formula": "LiLa2SbO6", "space_group": "P2_1/c", "property": "surface energy and band edges", "of": {"face": "(1 0 -1)", "termination": "O, with O at 0.50 Å beneath it as cut"}, "method": {"name": "r²SCAN on a slab, with HSE06 for the band edges that are marked so", "program": "dft", "known_error": "In our tests on ten faces, ionisation energies were on average 0.4 eV off in HSE06 and 0.8 in r²SCAN, and up to 1.1 and 1.7 too low (MgO), and seven faces' affinities 0.3 and 0.4 eV off on average, and up to 0.9 and 1.2; the surface energy is untested."}, "notes": ["The band edges are the crystal's own, and leave out the face's states in the gap.", "The cut isn't flat, but goes round some atoms.", "The cut breaks 17.5 La–O (2.41 to 2.81 Å) and 8.7 Li–O (2.16 Å) bonds per nm², for the two new faces together.", "The slab is bare and stoichiometric. A learned potential (PET-OMat) chose its cut and starting positions, from which r²SCAN relaxed it, with its middle held. A reconstruction may have been missed.", "The values leave out spin–orbit coupling.", "The remaining notes are on the crystal's structure and ground state.", "The gap in r²SCAN is typically 20 to 30% too narrow, by our tests."], "caution": "Some of these results are doubtful; see the notes after them.", "structure": {"cell": {"a": 5.625, "b": 5.734, "c": 9.744, "beta": 125.01}, "sites": [["Li", "2a", 0, 0, 0], ["La", "4e", 0.2383, 0.0452, 0.749], ["Sb", "2d", 0.5, 0, 0.5], ["O", "4e", 0.1725, 0.1969, 0.4549], ["O", "4e", 0.2566, 0.718, 0.4507], ["O", "4e", 0.349, 0.0264, 0.2598]], "relaxed_in": "r²SCAN", "starting_structure": "a measured one from the Crystallography Open Database", "slab": {"atoms": 60, "thickness_A": 16.9, "surface_cell": {"a": 5.73, "b": 7.98, "gamma": 90.0}}}, "values": {"surface_energy_J_per_m2": 1.27, "ionisation_energy_eV": 6.39, "electron_affinity_eV": 1.47, "ionisation_energy_hse06_eV": 7.11, "electron_affinity_hse06_eV": 1.1, "gap_at_face_eV": 3.84, "filled_surface_states_above_valence_top_eV": 0.14, "empty_surface_states_below_conduction_bottom_eV": 0.95, "tensile_surface_stress_averaged_over_directions_N_per_m": 0.7, "outer_atoms_move_out_from_slab_middle_A": {"O": -0.37}}, "ground_state": {"method": "r²SCAN", "program": "dft", "energy_above_hull_meV_per_atom": 0, "magnetic_order": "none"}, "notes_on_the_results": {"notes": ["The surface stress isn't converged with thickness: a thinner slab gives 0.4 N/m.", "Another cut of this face gives 1.31 J/m²."]}, "run_times": {"this_property": ["The learned potential PET-OMat, first guess at the structure, which DFT may not use (20 atoms): 11 s on 4 vCPUs (AMD EPYC).", "The learned potential PET-OMat, screening and relaxations of candidate slabs, 3 runs (at most 128 atoms): from 2.2 min (1 face) to 16 min (14 faces) on 16 vCPUs (AMD EPYC), summing to 20 min.", "r²SCAN single point, 12 runs (cell with vacuum): from 15 s (40 atoms, 12 k-points) to 78 s (100 atoms, 12 k-points) on 16 vCPUs, summing to 5.8 min.", "r²SCAN single point, 7 runs: from 14 s (20 atoms, 60 k-points) to 34 s (20 atoms, 72 k-points) on 4 vCPUs, summing to 2.8 min.", "r²SCAN relaxation in a fixed cell, 10 runs (cell with vacuum): from 20 s (40 atoms, 9 k-points, 7 steps) to 98 s (100 atoms, 6 k-points, 9 steps) on 16 vCPUs, summing to 7.0 min.", "r²SCAN single point with band energies, 5 runs (12 k-points, cell with vacuum): from 58 s (60 atoms, bands at 22 k-points) to 2.3 min (100 atoms, bands at 22 k-points) on 16 vCPUs (AMD EPYC), summing to 7.3 min.", "r²SCAN single point with band energies, 2 runs (20 atoms, bands at 1 k-point): 22 s (24 k-points) and 25 s (36 k-points) on 4 vCPUs (Intel Xeon).", "HSE06 single point with band energies (20 atoms, 24 k-points, bands at 4 k-points): 15 s on 16 vCPUs (AMD EPYC).", "HSE06 single point, 5 runs (6 k-points, cell with vacuum): from 53 s (40 atoms) to 2.0 min (60 atoms) on 16 vCPUs, summing to 5.8 min.", "Together these used 13 vCPU-hours.", "These runs were for 5 cuts of its faces together."]}}